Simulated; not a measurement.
{"formula": "Sm2Ti2O5S2", "space_group": "I4/mmm", "property": "each d shell's own U and V, and the gap and moments with them", "method": {"name": "linear response for U and V in r²SCAN, starting from the crystal as relaxed in r²SCAN", "program": "dft", "settings": {"element": "Ti"}, "run_in": "r²SCAN+U+V", "as_run": ["The DFT code calculated U and V by linear response in r²SCAN, without spin and with no atom moved, and repeated that until they were self-consistent."], "by_quantity": ["band gap: r²SCAN with its own U and V"], "in_general": "U, the repulsion within a d shell, and V, that with the ligands' p shells, come from their occupations' response to shifted levels, self-consistently in r²SCAN, on the ground state's structure and magnetic order. A U belongs to its functional and orbitals, here the 2+ ions'. Gaps missed measured ones by 0.4 eV on average in chlorides, bromides and chalcogenides, and 1 in oxides. MnF₂'s is over 3 eV too narrow. The DFT code calculates the states, their responses and each U and V. Our own scripts take means, gaps and orbitals' shares from its outputs, and the middle of any V that it gives only as a range.", "caveats": ["U and V are calculated, but the orbitals on which they act were chosen here partly for giving gaps nearer to some measured ones, perhaps including this crystal's.", "Our PAW files hold the 4f electrons of Sm in the core, as those of a trivalent ion, so its 4f moments and levels are left out unless a method treats that shell by name."]}, "notes": ["The DFT code calculated U and V by linear response in r²SCAN, without spin and with no atom moved, and repeated that until they were self-consistent."], "values": {"mean_U_by_linear_response_in_r²SCAN_in_eV": 6.15, "mean_V_to_the_ligands_by_linear_response_in_r²SCAN_in_eV": 1.14, "band_gap_by_r²SCAN+U+V_in_eV": 2.55, "band_gap_by_r²SCAN+U_with_its_own_U_and_no_V_in_eV": 2.3, "largest_moment_of_an_atom_by_r²SCAN+U+V_in_μB": 0}, "structure": {"cell": {"a": 3.816, "c": 23.136}, "sites": [["Sm", "4e", 0, 0, 0.3344], ["Ti", "4e", 0, 0, 0.0776], ["O", "2a", 0, 0, 0], ["O", "8g", 0, 0.5, 0.0972], ["S", "4e", 0, 0, 0.2038]], "relaxed_in": "r²SCAN", "starting_structure": "a measured one from the Crystallography Open Database"}, "notes_on_the_results": {"notes": ["U: Ti 6.15 eV. V: Ti–O 1.66 eV at 1.80 Å and 1.27 eV at 1.96 Å; Ti–S 0.12 eV at 2.92 Å.", "Raising the d levels of one Ti atom drives electrons out of its shell at 0.308 per eV with the potential held, and at 0.117 once the other electrons have responded. U is roughly the difference of those two rates' reciprocals.", "Occupations of the natural d orbitals, out of 1: Ti, 1.86 electrons, 0.26 × 2, 0.15 × 2, 0.11 of each spin.", "Band gap: U and V give 2.55 eV, the same U alone gives 2.30 eV, and plain r²SCAN gives 1.15 eV.", "Within 0.3 eV of the k-mesh's band edges, the valence band is 81% S p and 9% O p, and the conduction band 85% Ti d. Here d is counted on the 2+ ions' orbitals."]}, "run_times": {"this_calculation": ["r²SCAN+U+V self-consistent Hubbard parameters by DFPT with ground states and bands (11 atoms, 25 k-points, 25-point q-mesh): 18 min on 4 vCPUs (Intel Xeon)."]}}